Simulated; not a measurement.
{"formula": "K4Si23", "space_group": "Pm-3n", "property": "sound speeds, the Debye temperature, and rough estimates of the thermal conductivity", "method": {"name": "Christoffel's equation for sound, starting from the crystal as relaxed in vdW-DF2", "program": "VASP 6.6.1", "run_in": "vdW-DF2", "by_quantity": ["Debye temperature, longitudinal speed of sound, transverse speed of sound: vdW-DF2, from the elastic constants"], "in_general": "The elastic constants, from strained cells in the ground state's own method, give the speeds and the Debye temperature. Cahill's model gives the conductivity of a glass, and Slack's formula a rough one for the crystal, with no scattering calculated and the anharmonicity guessed from Poisson's ratio. In our test on 51 measured crystals, with r²SCAN's elastic constants, Slack's was typically off by a factor of 2.6, either way. The ground state's own program gives the stresses. Our own scripts fit the elastic constants to them, and apply the published formulas."}, "structure": {"cell": {"a": 10.535}, "sites": [["K", "2a", 0, 0, 0], ["K", "6c", 0.25, 0, 0.5], ["Si", "6d", 0.25, 0.5, 0], ["Si", "16i", 0.1851, 0.1851, 0.1851], ["Si", "24k", 0, 0.1193, 0.3063]], "relaxed_in": "vdW-DF2", "starting_structure": "a calculated one from the Materials Project"}, "values": {"longitudinal_sound_speed_of_a_polycrystal_in_km/s": 7.06, "shear_sound_speed_of_a_polycrystal_in_km/s": 4.39, "Debye_mean_of_the_sound_speeds_in_km/s": 4.84, "highest_sound_speed_in_any_direction_in_km/s": 7.16, "lowest_sound_speed_in_any_direction_in_km/s": 4.23, "acoustic_impedance_of_a_polycrystal_in_MRayl": 16.1, "Debye_temperature_from_the_elastic_constants_in_K": 517, "least_lattice_thermal_conductivity_at_300_K_by_Cahill's_model_in_W/(m_K)": 0.97, "lattice_thermal_conductivity_at_300_K_by_Slack's_formula_in_W/(m_K)": null}, "notes_on_the_results": {"notes": ["Sound, from the elastic constants by VASP's vdW-DF2: in a polycrystal 7.06 km/s lengthwise and 4.39 in shear, from a bulk modulus of 55.0 GPa, a shear modulus of 44.0 GPa and a density of 2.28 g/cm³. Its acoustic impedance is 16.1 MRayl.", "The three waves' speeds in km/s are 6.92, 4.51 and 4.51 along a. Over all directions they range from 4.23 to 7.16.", "Debye temperature: 517 K, from a mean speed of 4.84 km/s, which is over the single crystal's directions and weights the slowest waves most.", "Cahill's model gives 0.97 W/(m K) at 300 K for the conductivity that its lattice would have as a glass, which is roughly the least that it could have.", "In vdW-DF2 it is a metal, whose electrons carry and scatter heat, so Slack's estimate is left out."]}, "run_times": {"this_calculation": ["The learned potential PET-OMat, finite-difference Hessian to precondition DFT's relaxation, 2 runs (54 atoms): 18 s each on 4 vCPUs (Intel Xeon).", "VASP, vdW-DF2 relaxation in a fixed cell for the elastic constants, 2 runs (54 atoms, 6×6×6 k-mesh, 5 steps): 86 to 87 min each on 32 vCPUs.", "Together these used 92 vCPU-hours."]}}